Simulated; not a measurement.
{"formula": "TiGeO4", "space_group": "P2_1/c", "property": "point defect", "of": {"defect": "Sb on Ge's site"}, "method": {"name": "HSE06 supercell at one k-point, with the atoms held where r²SCAN left them after a search in PBEsol, and corrected for its size", "program": "VASP 6.6.1, with our DFT code for the band gap and the permittivities, and pydefect 0.10.1 for the correction"}, "notes": ["Charges from +1 to −1 were calculated, in a supercell of 96 atoms whose images lie 10.7 Å apart. There, at one mean-value k-point, away from Γ, VASP relaxed ten defect structures with PBEsol, and then, with r²SCAN, the best at each charge that the defect held. A relaxation stops, often at its first step in the second functional, once it is predicted to gain under 4 meV more in the first or 8 meV in the second, and that gain is counted. One that runs out of steps may have up to 50 meV left. The size correction (after Kumagai and Oba) uses a static permittivity of 33 to 188 by axis.", "Only the nearest neighbours are listed, so longer bonds may be left out.", "In such a compound of Ti, HSE06's gap may be too wide as well as too narrow, and the levels' depths err with it.", "The remaining notes are on the crystal's structure and ground state.", "The gap in r²SCAN is typically 20 to 30% too narrow, by our tests."], "caution": "Some of these results are doubtful; see the notes after them.", "structure": {"cell": {"a": 5.373, "b": 4.492, "c": 5.347, "beta": 113.47}, "sites": [["Ti", "2a", 0, 0, 0], ["Ge", "2d", 0.5, 0, 0.5], ["O", "4e", 0.1603, 0.1864, 0.3554], ["O", "4e", 0.3534, 0.7023, 0.6571]], "relaxed_in": "r²SCAN", "starting_structure": "a calculated one from the Alexandria database"}, "values": {"host_band_gap_eV": 3.22, "stable_charges": [1, 0], "further_charges_may_be_stable": true, "transition_levels": [{"charges": "+1/0", "above_valence_band_eV": 3.04, "below_conduction_band_eV": 0.19}]}, "ground_state": {"method": "r²SCAN", "program": "our DFT code", "energy_above_hull_meV_per_atom": 46, "magnetic_order": "none"}, "notes_on_the_results": {"notes": ["VASP then ran HSE06 on two of the defect's structures and on the perfect cell, with the atoms held. Those are the states that were stable in r²SCAN or might become so, and the hybrid hasn't tested any other charge. The valence-band top is the perfect cell's highest level, moved by r²SCAN's step from its k-point to the true top, and the gap of 3.2 eV is HSE06's by our DFT code.", "As the Fermi level rises through the gap, the defect's charge goes from +1 to 0. (+1/0) lies 3.04 eV above the valence-band top and 0.19 eV below the conduction-band bottom. No negative state was found to be stable in the gap (but no starting structure put a second electron into the first one's distortion).", "Counting from the valence-band top, the study from r²SCAN's energies, in the same gap, has (+1/0) at 3.02 eV. That study's energy at a charge of 0 isn't plain r²SCAN's, whose self-interaction tends to spread a carrier. The trapped electron's energy is taken from its orbital, as calculated in the same structure without that carrier.", "At a charge of +1, it has 6 O at 1.95 to 1.98 Å, where Ge had 6 O at 1.87 to 1.91 Å. At a charge of 0, with one unpaired electron and 83% of the atoms' spin on one Ti, it has 6 O at 1.93 to 1.97 Å, where Ge had 6 O at 1.87 to 1.91 Å.", "At a charge of −1 the extra electrons spread widely from each of the search's usual starting structures that settled in PBEsol, whose conduction band lies too low. So four distorted starting structures were relaxed again at a k-point where that band lies 0.07 eV higher. None gave a settled structure with those electrons localised in the gap. A DX centre isn't ruled out."], "on_the_method": {"known_error": "Twenty donors' levels were 0.13 eV from measured ones on average, but the eight deeper than 0.1 eV were 0.3 off and the worst 1.2."}}, "run_times": {"this_property": ["Our DFT code, r²SCAN single point (12 atoms, 72 k-points): 7 s on 4 vCPUs (Intel Xeon).", "Our DFT code, HSE06 single point with band energies (12 atoms, 90 k-points, bands at 1 k-point): 43 s on 16 vCPUs (Intel Xeon).", "Our DFT code, r²SCAN single point with band energies (12 atoms, 160 k-points, bands at 4 k-points): 13 s on 4 vCPUs (Intel Xeon).", "Our DFT code, r²SCAN DFPT Γ-point phonons, permittivity and Born charges with their ground state (12 atoms, 120 k-points, further k-points of its own for the field's response): 38 s on 16 vCPUs (AMD EPYC).", "Our DFT code, r²SCAN DFPT Γ-point phonons with their ground state (12 atoms, 480 k-points): 62 s on 16 vCPUs (AMD EPYC).", "pydefect, finite-size charge corrections, 18 runs: 2 to 3 s each on 4 vCPUs (AMD EPYC), summing to 43 s.", "Its runs, timed or not, include those on the perfect crystal, and the semilocal search for the defect's structures."]}}